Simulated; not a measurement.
{"formula": "Na3NiPd2O6", "space_group": "C2/m", "property": "refractive index and optical absorption", "method": {"name": "r²SCAN+U by independent particles, moved to HSE06's gap, without excitons, local fields, phonons or spin–orbit coupling", "program": "dft", "known_error": "Our tests don't cover a spectrum that fails its checks."}, "notes": ["The remaining notes are on the crystal's structure and ground state.", "In our tests on oxides of divalent Mn or Ni, the gap in r²SCAN with a U was mostly too narrow, by up to 1.8 eV.", "r²SCAN+U can choose the wrong magnetic order, or give one to a crystal that really has none."], "caution": "Some of these results are doubtful; see the notes after them.", "structure": {"cell": {"a": 5.297, "b": 9.468, "c": 5.482, "beta": 108.52}, "sites": [["Na", "2a", 0, 0, 0], ["Na", "4g", 0, 0.3354, 0], ["Ni", "2d", 0, 0.5, 0.5], ["Pd", "4h", 0, 0.1679, 0.5], ["O", "4i", 0.2281, 0, 0.7013], ["O", "8j", 0.242, 0.3328, 0.7048]], "relaxed_in": "r²SCAN+U (U = 2.4 eV on Ni)", "starting_structure": "a calculated one from the Alexandria database"}, "values": {"refractive_index_at_589_nm": null, "onset_of_direct_absorption_at_1_per_μm_eV": null}, "ground_state": {"method": "r²SCAN+U", "program": "dft", "energy_above_hull_meV_per_atom": 37, "magnetic_order": "antiferromagnetic"}, "notes_on_the_results": {"notes": ["Those differ slightly, which adds to the error of any difference between the runs, and can by itself fail a check.", "The unshifted direct gap is under 0.15 eV. The dipoles grow as one over that gap, and a shift doesn't shrink them, so the absorption near the edge can be far too high. So none of the figures in these notes is given as a value.", "Optical spectrum by independent particles, in the DFT code with r²SCAN+U, without excitons, local fields, phonons or spin–orbit coupling. Every transition is moved up by 0.62 eV, which makes the least direct gap 0.70 eV, as in HSE06. That is also its band gap.", "The transition across r²SCAN+U's least direct gap is weak: its Kane energy 2|p|²/m is 0.11 eV, as a mean over polarisations. No transition at that point up to 3.0 eV higher has a mean Kane energy of 1 eV. But absorption is strong just above that gap, from transitions at other k-points, so this one doesn't describe the edge, which is given no Kane energy.", "Averaged over polarisations, absorption reaches 1 per μm (10⁴ cm⁻¹) at 0.70 eV, which is at the band gap of 0.70 eV, and 10 per μm at 0.70 eV. At 589 nm (2.10 eV) it is 0.23 per μm.", "Some polarisation reaches 1 per μm at 0.70 eV, and at 1.11 eV all of them do, a spread of 0.41 eV. The first polarisation lies along b and the last nearly perpendicular to the ab plane, 90° apart.", "Up to 8 eV, the mean ε₂, smoothed by 0.1 eV, has peaks of 26 at 0.8 eV, 9.4 at 4.2 eV, 7.3 at 5.4 eV and 3.8 at 6.5 eV.", "With the ions held, the mean permittivity is 14.38 in the static limit, for a long-wave index of 3.79 and a birefringence of 2.922. At 589 nm the mean refractive index is 2.26 (1.96 along b, 2.21 nearly perpendicular to the ab plane and 2.57 at 8° from a), with a birefringence of 0.608. That photon's energy lies above the direct gap, so the index there is the real part of a complex one, and can change fast with the wavelength. The mean index rises by 0.9317 from 656 to 486 nm, for an Abbe number of 1.4, which doesn't count, since the crystal absorbs at or near those wavelengths.", "Sunlight (AM1.5G) offers 60.5 mA/cm² above the band gap of 0.70 eV, of which a film 500 nm thick on a mirror, with no reflection at its front, absorbs 52.5. With only the radiative loss of a perfect absorber with that gap, the film's efficiency would be 20.5%.", "The shift exceeds the gap that it corrects, so the strength of the absorption near the edge is uncertain. In a magnet one shift for all transitions is crude, and those within an ion's own shell, which colour many such crystals, are missing.", "HSE06 can hold up moments and open a false gap in a compound of a 4d or 5d metal that is really a metal, as many ruthenates and molybdates are."]}, "run_times": {"this_property": ["HSE06 single point with band energies, 3 runs (24 atoms, 30 k-points, spin-polarised): from 86 s (bands at 6 k-points) to 88 s (bands at 7 k-points) on 16 vCPUs (Intel Xeon), summing to 4.3 min.", "PBEsol+U single point, 5 runs (24 atoms, 12 k-points, spin-polarised): 7 to 21 s each on 4 vCPUs (Intel Xeon), summing to 57 s.", "PBEsol+U search for the lowest filling of the orbitals (24 atoms, 12 k-points, spin-polarised, light settings): 69 s on 4 vCPUs (Intel Xeon).", "PBEsol+U single point (24 atoms, 12 k-points, spin-polarised): 16 s on 4 vCPUs (Intel Xeon).", "r²SCAN+U single point with independent-particle optics (24 atoms, 400 k-points, 209 bands, k·p interpolation between the k-points, spin-polarised): 4.9 min on 16 vCPUs (Intel Xeon).", "r²SCAN+U single point with independent-particle optics (24 atoms, 400 k-points, 1 k-point for the optics, 58 empty bands, spin-polarised): 2.1 min on 16 vCPUs (Intel Xeon).", "Together these used 3.2 vCPU-hours."]}}